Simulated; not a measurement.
{"formula": "Cs3NpO4(OH)2·3H2O", "space_group": "C2/c", "property": "surface energy and band edges", "of": {"face": "(1 1 0)", "terminations": ["H, with H at 0.36 Å beneath it as cut", "O, with CsOH at 0.74 Å beneath it as cut"]}, "method": {"name": "r²SCAN on a slab", "program": "dft"}, "notes": ["The cut isn't flat, but goes round some atoms.", "The slab's two sides differ, so its energy and stress are their means, and any pair of numbers is in the order of the terminations.", "The slab is bare and stoichiometric. A learned potential (PET-OMat) chose its cut.", "The values leave out spin–orbit coupling.", "The remaining notes are on the crystal's structure and ground state.", "Where empty 5f levels set the gap, that in r²SCAN can be far narrower than a hybrid functional's, and we haven't tested it against measurement.", "With spin–orbit coupling a gap in r²SCAN is usually too narrow, so it needn't be nearer the real one than the gap without."], "caution": "Some of these results are doubtful; see the notes after them.", "values": {"mean_surface_energy_J_per_m2": null, "ionisation_energy_eV": null, "electron_affinity_eV": null}, "structure": {"cell": {"a": 12.582, "b": 11.5, "c": 8.035, "beta": 92.24}, "sites": [["Cs", "4e", 0, 0.0633, 0.25], ["Cs", "8f", 0.1993, 0.4089, 0.4539], ["Np", "4c", 0.25, 0.25, 0], ["O", "4e", 0, 0.5193, 0.25], ["O", "8f", 0.0715, 0.1839, 0.5817], ["O", "8f", 0.0784, 0.3436, 0.9929], ["O", "8f", 0.186, 0.1238, 0.8817], ["O", "8f", 0.2215, 0.1797, 0.2037], ["H", "8f", 0.0139, 0.2424, 0.5647], ["H", "8f", 0.0303, 0.4275, 0.838], ["H", "8f", 0.0592, 0.385, 0.0921], ["H", "8f", 0.097, 0.186, 0.6975]], "relaxed_in": "r²SCAN", "starting_structure": "a calculated one from the Materials Project", "slab": {"atoms": 126, "thickness_A": 25.5, "surface_cell": {"a": 8.03, "b": 8.52, "gamma": 88.3}}}, "ground_state": {"method": "r²SCAN", "program": "dft", "energy_above_hull_meV_per_atom": 0, "magnetic_order": "none"}, "notes_on_the_results": {"notes": ["As cut, the slab has an electric field inside, from a polar cut or from charge that passes between its sides, and it wasn't relaxed. Another termination of this face needn't have one. Such a field tilts a slab's levels, and makes its energy depend on its thickness. So its figures are unreliable, and none is given as a value.", "The cut breaks 16.1 Cs–O (3.10 to 3.52 Å) bonds per nm², besides 4.4 Cs–O (3.62 Å) contacts and 5.8 H···O (1.67 to 2.15 Å) hydrogen bonds, for the two new faces together."], "on_the_method": {"known_error": "None applies, since it gives no value."}}, "run_times": {"this_property": ["The learned potential PET-OMat, first guess at the structure, which DFT may not use (42 atoms): 16 s on 4 vCPUs (AMD EPYC).", "The learned potential PET-OMat, screening and relaxations of candidate slabs, 6 runs: from 2.5 min (at most 128 atoms, 1 face) to 18 min (at most 128 atoms, 13 faces) on 16 vCPUs, summing to 41 min.", "r²SCAN relaxation in a fixed cell, 8 runs (4 k-points, cell with vacuum): from 5.2 min (84 atoms, 9 steps) to 13 min (126 atoms, 8 steps) on 16 vCPUs (AMD EPYC), summing to 76 min.", "r²SCAN single point, 24 runs: from 8 s (42 atoms, 3×3×3 k-mesh) to 80 min (126 atoms, 49 k-points, cell with vacuum) on 16 vCPUs (AMD EPYC), summing to 4.0 h.", "r²SCAN single point (126 atoms, 9 k-points, cell with vacuum): 4.3 min on 32 vCPUs (Intel Xeon).", "r²SCAN single point with band energies, 5 runs: from 12 s (42 atoms, 18 k-points, bands at 1 k-point) to 7.3 min (126 atoms, 6 k-points, bands at 17 k-points, cell with vacuum) on 16 vCPUs (AMD EPYC), summing to 23 min.", "r²SCAN single point with band energies (42 atoms, 16 k-points, bands at 1 k-point): 36 s on 4 vCPUs (AMD EPYC).", "HSE06 single point, 4 runs: from 1.8 min (42 atoms, 16 k-points) to 40 min (84 atoms, 4 k-points, cell with vacuum) on 32 vCPUs (AMD EPYC), summing to 99 min.", "HSE06 single point (84 atoms, 4 k-points, cell with vacuum): 51 min on 16 vCPUs (AMD EPYC).", "Together these used 170 vCPU-hours.", "These runs were for 7 cuts of its faces together."]}}